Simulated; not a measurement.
{"formula": "CaPd4InSn2", "space_group": "R-3m", "property": "Mössbauer parameters", "of": {"nucleus": "119Sn"}, "method": {"name": "r²SCAN", "program": "dft", "known_error": "In our tests its isomer shifts missed 27 measured ones by 0.12 mm/s on average, and its splittings were typically a quarter off, and too large for tin(II)."}, "notes": ["The parameters are for atoms at rest. Velocities are for the γ ray of 23.87 keV. The splitting has the sign of eQVzz, for the excited level's tabulated quadrupole moment Q of −132 mb (Stone, IAEA, INDC(NDS)-0833, 2021).", "The isomer shift is against CaSnO₃ or SnO₂, from the density at the nucleus by a straight line that is fitted to the measured shifts of 27 sites. How well it ranks similar crystals hasn't been tested.", "Spin–orbit coupling is left out, which can move the gradients at and beside In and Sn. In our tests it moved some heavy elements' by next to nothing, and Bi's in Bi₂Se₃ by over half."], "structure": {"cell": {"a": 4.677, "c": 23.615}, "sites": [["Ca", "3a", 0, 0, 0], ["Pd", "6c", 0, 0, 0.131], ["Pd", "6c", 0, 0, 0.3874], ["In", "3b", 0, 0, 0.5], ["Sn", "6c", 0, 0, 0.2527]], "relaxed_in": "r²SCAN", "starting_structure": "a calculated one from the Alexandria database"}, "values": {"sites": {"Sn": {"isomer_shift_mm_per_s": 1.75, "quadrupole_splitting_mm_per_s": -0.55, "Vzz_1e21_V_per_m2": 6.65, "asymmetry": 0, "Vzz_axis": "along c (towards a neighbouring Pd)"}}}, "ground_state": {"method": "r²SCAN", "program": "dft", "energy_above_hull_meV_per_atom": 69, "magnetic_order": "none"}, "notes_on_the_results": {"notes": ["By Löwdin's projections, Sn's valence shell holds 1.37 s and 2.81 p electrons, of which the p orbital along the axis of Vzz holds 0.91 electrons, and the two across it 0.95 each on average. These counts move charge from anions to cations, so they compare only between sites with like neighbours, and to about 0.03 electron. In our tests an imbalance of under 0.2 electron followed the gradient poorly. In a few test crystals an s electron was worth about +3.6 mm/s of shift, and a p electron −0.4."]}, "run_times": {"this_property": ["r²SCAN single point with electric field gradients, 2 runs (8 atoms): 9 s (1,372 k-points) and 15 s (2,916 k-points) on 16 vCPUs (AMD EPYC).", "r²SCAN single point (8 atoms, 784 k-points): 25 s on 4 vCPUs (AMD EPYC).", "Together these used 8.1 vCPU-minutes."]}}